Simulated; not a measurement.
{"material": "amorphous SiO₂/largely crystalline HfO₂ with an oxide layer of 75% Al and 25% B", "family": "dipole layers between amorphous silica and largely crystalline hafnia", "design": {"dopant": "Al", "codopant": "B", "share": 25}, "added_cations_1e14_per_cm2": {"Al": 5.44, "B": 1.81}, "method": "Learned potentials made this structure. NEP89 quenched the two films, and PET-MAD relaxed them, and then, with every mass set to 25 u, melted the middle of the stack at 5000 K, held it at 3200 K for 4.5 ps, cooled it to 1400 K in 9 ps and then to 100 K, and relaxed it. r²SCAN at 500 eV (PAW, Γ point, dipole correction) then relaxed it for up to 12 steps, towards 0.12 eV/Å. Atoms tagged 0 stayed where the potentials put them, and those tagged 2 moved as one body. The undoped stacks' and crystalline oxides' values were calculated beforehand in the DFT code, with the same PAW files. A threshold shift is the vacuum step of a blank, which is the same stack with a layer of HfO₂, less this stack's.", "check_against_measurements": "This method missed its check: for six elements, differences between mean shifts were 0.32 V off, where 0.25 was allowed and predicting no change gives 0.44. That supports a large change's direction, and not its size. The other quantities are unchecked. Measured with Al alone, in other stacks: +40 mV for each 10¹⁴/cm² (Suarez-Segovia et al., IEEE Electron Device Letters), and +0.12 V for 0.56 nm of its oxide (Zheng et al., IEEE Transactions on Electron Devices, 2022). No measured shift was compared for B.", "limits": "There is no silicon channel, gate metal or fixed charge, and the layer was put at the interface by hand. The potentials have no explicit long-range electrostatics. PET-MAD's energies favour large dipoles more than r²SCAN's do, so it probably exaggerates differences between layers. The slab's free faces can set its gap. The melt's height is fixed by an assumed volume for each oxide, which the added thickness mostly repeats.", "note": "This is one small glass. Its step scatters from glass to glass by 0.6 to 1.2 V, depending on the layer, so only the mean of many is a prediction. A state's shares are as the DFT code divides it among the atoms, and another division would give other shares.", "zero_of_the_shifts": "The blank only adds HfO₂ to HfO₂, which should shift nothing, yet its vacuum step lies 0.26 ± 0.05 V from that of the stack with no layer, for an unknown cause. So the zero of these shifts is unsure by about that much, and those from the blank were mostly more negative than the measured ones.", "threshold_shift_of_all_cells_V": {"mean": 0.13, "standard_error": 0.077, "cells": 128, "mean_from_the_stack_with_no_layer": 0.394}, "r2SCAN": {"vacuum_step_hafnia_less_silica_eV": -0.837, "slab_gap_eV": 4.239, "highest_filled_state_shares": {"O": 0.95, "Si": 0.0, "Hf": 0.05, "B": 0.0, "Al": 0.0}, "lowest_empty_state_shares": {"O": 0.36, "Si": 0.0, "Hf": 0.61, "B": 0.01, "Al": 0.01}, "threshold_shift_V": -0.789, "largest_force_left_eV_per_angstrom": 0.451, "dopants": {"Al": {"effective_coordination_number": 4.15, "oxygen_bond_angstrom": 1.805, "share_of_its_oxygens_on_Si": 0.24, "share_of_its_oxygens_on_Hf": 0.71}, "B": {"effective_coordination_number": 2.93, "oxygen_bond_angstrom": 1.363, "share_of_its_oxygens_on_Si": 0.0, "share_of_its_oxygens_on_Hf": 1.0}}, "Si_O_Si_bridges": 44, "oxygens_on_one_Si": 8, "O_O_bonds": 0}, "structure_from_the_learned_potentials": {"cell_angstrom": [10.5, 10.5, 29.0], "elements": "O Si O O O O O O O O O O O Si Si Si O O Si Si O O O O Si Si O Si Si O Si O Si O O O O Si O Si Si O O O Si O O O O O Si O O O O O O O Si O Si O Si O O Si Si Si Si O O O O Hf O O O Hf O O O Hf O O Hf O O Hf Hf O O Hf O O O O Hf O O O O Hf Hf O Hf O Hf Hf O Hf O O O Hf O O Hf O O Hf O O O Hf Hf O Hf O O O O Hf Hf O O Hf O O O O O Hf O O B Al B Al O O O Al O O O O O Al Al O Al O O O", "tags": "10011000111011110011001000001110011011000111110101101001111000011100110012112122211122112221111112212122222121121222112122112111221221122111222111111111111111111111", "positions_angstrom": [[8.962, 8.868, 12.917], [8.002, 7.991, 6.35], [7.133, 3.147, 7.721], [7.736, 6.827, 9.874], [2.803, 5.847, 11.425], [8.863, 3.274, 5.813], [6.727, 7.056, 5.964], [1.797, 2.548, 8.8], [0.356, 7.139, 12.384], [4.57, 4.702, 13.226], [2.939, 8.037, 9.978], [3.029, 1.208, 6.886], [0.868, 9.605, 12.151], [7.866, 9.996, 13.34], [0.565, 2.905, 12.345], [5.683, 5.912, 13.617], [7.755, 9.486, 5.688], [6.931, 1.698, 5.464], [7.754, 4.669, 11.817], [4.964, 8.859, 12.721], [6.109, 5.636, 8.096], [7.339, 0.576, 7.825], [0.034, 3.092, 10.798], [2.779, 5.827, 8.702], [5.842, 5.8, 6.509], [6.678, 1.872, 8.592], [9.803, 2.257, 8.269], [6.895, 0.259, 6.266], [3.821, 9.383, 9.998], [4.979, 7.263, 13.091], [10.348, 5.67, 12.907], [10.271, 7.116, 8.481], [10.006, 3.238, 6.95], [2.905, 0.068, 10.594], [7.711, 3.176, 12.372], [5.298, 10.439, 6.268], [7.034, 5.725, 12.784], [6.961, 1.87, 11.76], [10.113, 4.796, 7.396], [2.876, 5.554, 7.102], [8.895, 7.682, 9.14], [7.027, 1.874, 10.143], [10.062, 2.464, 13.52], [7.905, 0.633, 12.203], [10.131, 8.522, 11.868], [1.64, 1.693, 12.167], [8.03, 8.326, 7.935], [6.92, 4.591, 10.425], [1.516, 6.285, 6.517], [6.354, 9.436, 13.339], [1.492, 0.358, 11.258], [4.183, 9.732, 8.434], [5.494, 1.905, 12.403], [0.881, 2.665, 6.301], [4.234, 6.1, 6.378], [9.548, 8.549, 10.373], [4.548, 6.372, 17.333], [5.017, 9.173, 11.1], [3.372, 6.476, 10.081], [3.01, 3.944, 6.909], [10.464, 6.344, 7.057], [6.355, 4.455, 5.694], [4.367, 0.51, 7.472], [1.109, 4.489, 12.834], [0.42, 0.65, 10.07], [6.417, 5.909, 9.63], [2.219, 2.569, 7.22], [7.271, 3.165, 6.108], [0.365, 2.166, 9.489], [5.01, 6.438, 10.197], [9.401, 7.14, 6.051], [5.075, 1.674, 8.374], [0.378, 1.786, 19.74], [9.076, 10.02, 23.108], [0.257, 7.132, 19.605], [9.428, 4.144, 18.907], [5.575, 8.556, 21.714], [0.405, 3.076, 18.102], [2.076, 0.779, 21.528], [2.076, 3.305, 21.716], [7.326, 0.814, 23.484], [7.393, 9.262, 16.479], [7.065, 0.714, 17.313], [9.186, 9.484, 17.668], [7.325, 7.438, 22.004], [3.824, 6.064, 23.476], [3.91, 1.925, 19.896], [0.403, 8.379, 17.735], [2.076, 10.022, 23.109], [3.827, 8.872, 23.535], [9.074, 0.774, 21.525], [2.18, 0.832, 19.435], [4.936, 4.584, 19.301], [5.492, 2.795, 17.706], [0.763, 3.062, 15.972], [3.143, 9.21, 16.038], [5.569, 4.642, 16.796], [3.826, 0.814, 23.479], [2.076, 8.555, 21.717], [7.551, 9.783, 19.739], [5.576, 6.031, 21.523], [2.726, 2.562, 15.928], [3.825, 2.189, 22.009], [9.075, 3.3, 21.72], [5.576, 4.773, 23.105], [7.322, 3.624, 23.534], [3.824, 7.44, 22.006], [1.938, 9.109, 14.524], [7.324, 8.872, 23.531], [2.067, 6.178, 19.374], [1.929, 6.88, 17.454], [0.327, 3.621, 23.534], [7.38, 7.359, 19.89], [5.576, 10.023, 23.108], [9.077, 8.551, 21.716], [0.323, 6.062, 23.484], [10.026, 1.484, 15.26], [3.754, 7.239, 19.87], [9.079, 6.024, 21.523], [8.352, 0.903, 18.878], [2.07, 6.028, 21.526], [3.826, 3.623, 23.534], [5.962, 5.698, 15.162], [8.842, 5.931, 18.973], [0.325, 7.434, 22.009], [3.467, 4.38, 16.302], [5.472, 6.437, 19.192], [1.6, 9.602, 18.723], [0.326, 8.871, 23.536], [7.325, 6.065, 23.476], [3.2, 2.61, 14.063], [2.075, 4.772, 23.107], [7.324, 2.187, 22.01], [5.508, 9.556, 15.845], [1.729, 4.397, 18.811], [0.326, 2.186, 22.008], [5.575, 3.306, 21.714], [3.547, 9.381, 13.325], [7.059, 5.478, 18.04], [7.119, 2.206, 19.79], [5.578, 0.78, 21.527], [9.076, 4.771, 23.108], [0.323, 0.812, 23.48], [4.15, 0.886, 16.259], [7.15, 8.629, 19.241], [5.794, 1.61, 16.487], [4.265, 10.002, 16.046], [9.525, 7.021, 15.528], [2.097, 1.839, 17.764], [0.413, 8.212, 15.608], [5.789, 2.858, 15.212], [4.856, 2.906, 13.668], [9.291, 5.171, 11.803], [8.031, 7.845, 15.364], [9.482, 1.731, 17.269], [9.863, 5.753, 14.407], [1.112, 0.382, 14.991], [2.873, 5.429, 13.096], [3.07, 6.172, 16.284], [9.602, 6.664, 17.293], [5.402, 2.863, 19.486], [2.642, 6.451, 14.552], [8.342, 0.132, 14.805], [6.44, 8.386, 18.11]]}, "structure_after_r2SCAN": {"cell_angstrom": [10.5, 10.5, 29.0], "elements": "O Si O O O O O O O O O O O Si Si Si O O Si Si O O O O Si Si O Si Si O Si O Si O O O O Si O Si Si O O O Si O O O O O Si O O O O O O O Si O Si O Si O O Si Si Si Si O O O O Hf O O O Hf O O O Hf O O Hf O O Hf Hf O O Hf O O O O Hf O O O O Hf Hf O Hf O Hf Hf O Hf O O O Hf O O Hf O O Hf O O O Hf Hf O Hf O O O O Hf Hf O O Hf O O O O O Hf O O B Al B Al O O O Al O O O O O Al Al O Al O O O", "tags": "10011000111011110011001000001110011011000111110101101001111000011100110012112122211122112221111112212122222121121222112122112111221221122111222111111111111111111111", "positions_angstrom": [[8.913, 8.926, 12.812], [8.002, 7.991, 6.35], [7.133, 3.147, 7.721], [7.727, 6.841, 9.869], [2.796, 5.719, 11.413], [8.863, 3.274, 5.813], [6.727, 7.056, 5.964], [1.797, 2.548, 8.8], [0.294, 7.152, 12.294], [4.782, 4.782, 12.957], [2.893, 8.014, 10.028], [3.029, 1.208, 6.886], [0.858, 9.605, 12.127], [7.806, 10.04, 13.224], [0.48, 2.898, 12.26], [5.748, 5.988, 13.546], [7.755, 9.486, 5.688], [6.931, 1.698, 5.464], [7.708, 4.744, 11.793], [4.929, 8.897, 12.649], [6.109, 5.636, 8.096], [7.339, 0.576, 7.825], [-0.025, 3.068, 10.723], [2.779, 5.827, 8.702], [5.842, 5.8, 6.509], [6.678, 1.872, 8.592], [9.803, 2.257, 8.269], [6.895, 0.259, 6.266], [3.792, 9.353, 9.98], [5.018, 7.351, 13.112], [10.294, 5.66, 12.777], [10.271, 7.116, 8.481], [10.006, 3.238, 6.95], [2.898, 0.061, 10.572], [7.556, 3.272, 12.418], [5.298, 10.439, 6.268], [7.144, 5.912, 12.744], [6.9, 1.943, 11.73], [10.113, 4.796, 7.396], [2.876, 5.554, 7.102], [8.895, 7.682, 9.14], [7.044, 1.958, 10.124], [9.931, 2.4, 13.356], [7.866, 0.71, 12.13], [10.1, 8.545, 11.806], [1.602, 1.705, 12.126], [8.03, 8.326, 7.935], [6.831, 4.626, 10.435], [1.516, 6.285, 6.517], [6.283, 9.545, 13.276], [1.487, 0.36, 11.226], [4.183, 9.732, 8.434], [5.4, 1.902, 12.297], [0.881, 2.665, 6.301], [4.234, 6.1, 6.378], [9.54, 8.61, 10.314], [4.412, 6.343, 17.094], [5.029, 9.174, 11.03], [3.339, 6.438, 10.112], [3.01, 3.944, 6.909], [10.464, 6.344, 7.057], [6.355, 4.455, 5.694], [4.367, 0.51, 7.472], [0.979, 4.456, 12.73], [0.425, 0.622, 10.03], [6.384, 5.948, 9.628], [2.219, 2.569, 7.22], [7.271, 3.165, 6.108], [0.366, 2.139, 9.458], [4.982, 6.499, 10.172], [9.401, 7.14, 6.051], [5.075, 1.674, 8.374], [0.122, 1.759, 19.458], [8.808, 9.964, 22.83], [0.041, 7.123, 19.364], [9.265, 4.156, 18.657], [5.308, 8.5, 21.436], [0.221, 3.103, 17.844], [1.808, 0.723, 21.25], [1.809, 3.248, 21.438], [7.058, 0.757, 23.206], [7.301, 9.323, 16.3], [7.003, 0.782, 17.095], [9.035, 9.479, 17.463], [7.057, 7.382, 21.726], [3.556, 6.008, 23.197], [3.653, 1.888, 19.633], [0.238, 8.344, 17.514], [1.808, 9.965, 22.831], [3.559, 8.816, 23.257], [8.806, 0.718, 21.247], [1.94, 0.836, 19.152], [4.798, 4.494, 18.942], [5.188, 2.582, 17.453], [0.569, 3.127, 15.725], [3.082, 9.167, 15.813], [5.411, 4.498, 16.652], [3.558, 0.758, 23.201], [1.808, 8.498, 21.439], [7.325, 9.776, 19.455], [5.309, 5.974, 21.245], [2.504, 2.633, 15.646], [3.558, 2.133, 21.73], [8.808, 3.243, 21.441], [5.308, 4.717, 22.826], [7.055, 3.568, 23.256], [3.556, 7.384, 21.728], [1.816, 9.1, 14.314], [7.057, 8.816, 23.253], [1.839, 6.13, 19.135], [1.75, 6.842, 17.22], [0.059, 3.565, 23.256], [7.135, 7.363, 19.627], [5.309, 9.966, 22.83], [8.81, 8.495, 21.438], [0.055, 6.006, 23.206], [9.907, 1.449, 15.101], [3.528, 7.148, 19.606], [8.811, 5.967, 21.245], [8.219, 0.909, 18.698], [1.802, 5.972, 21.247], [3.559, 3.567, 23.256], [5.939, 5.62, 15.079], [8.641, 5.926, 18.761], [0.058, 7.378, 21.731], [3.311, 4.33, 16.22], [5.272, 6.39, 18.931], [1.434, 9.594, 18.448], [0.059, 8.814, 23.258], [7.057, 6.009, 23.198], [3.065, 3.236, 13.748], [1.808, 4.716, 22.829], [7.057, 2.13, 21.732], [5.386, 9.951, 15.733], [1.586, 4.337, 18.608], [0.058, 2.13, 21.73], [5.308, 3.25, 21.436], [3.486, 9.411, 13.193], [6.9, 5.42, 17.858], [6.897, 2.177, 19.536], [5.311, 0.724, 21.249], [8.808, 4.715, 22.83], [0.056, 0.755, 23.202], [3.78, 0.989, 15.678], [6.921, 8.622, 18.97], [5.594, 1.445, 16.196], [4.043, 10.12, 15.722], [9.349, 7.038, 15.316], [1.92, 1.855, 17.468], [0.277, 8.211, 15.383], [5.658, 2.832, 15.034], [4.836, 3.044, 13.474], [9.263, 5.158, 11.642], [7.881, 7.914, 15.141], [9.372, 1.704, 17.058], [9.728, 5.75, 14.249], [1.027, 0.378, 14.82], [2.893, 5.054, 13.063], [2.939, 6.12, 16.099], [9.395, 6.678, 17.072], [5.171, 2.763, 19.213], [2.606, 6.274, 14.374], [8.255, 0.16, 14.686], [6.249, 8.378, 17.813]]}, "run_times": ["melt and quench of 2 cells with the learned potential PET-MAD, 64 runs (164 atoms): 2,180 to 7,327 s each on 4 vCPUs (AMD EPYC, Intel Xeon).", "r²SCAN relaxation, 128 runs (164 atoms): 112 to 1,046 s each on 16 vCPUs (AMD EPYC, Intel Xeon).", "HSE06 single point, 4 runs (164 atoms): 366 to 703 s each on 16 vCPUs (AMD EPYC)."]}